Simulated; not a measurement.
{"what": "The least recoil energy that knocks Al off a surface, as in sputtering and in the ion step of plasma atomic layer etching", "surface": "bare Al(111), then modified (added O: 9 in the cell, or 10.9 per nm²)", "kick": "It's given to the Al atom, along the outward normal.", "series": "Other records change the material, its ending, the modifier, its coverage, the kicked atoms or the angle.", "method": "Born–Oppenheimer molecular dynamics in plane-wave PAW DFT, with r²SCAN in VASP, a cutoff of 400 eV and no dipole correction. It has a shifted 2×2 mesh, Gaussian smearing of 0.2 eV, whose free energy it follows, and the PAW files Al and O.", "search": "The kicked atoms are given one common velocity, and the rest start still, at 0 K. Velocity Verlet moves them on VASP's forces, with no thermostat and a time step that keeps each move under about 0.1 Å. As bonds stretch, the electrons are solved again from spin-polarised starts, and a lower state is taken. A trial near the threshold then goes back to about where that state became the lower. The energy that it still gains is added to the outward motion of the kicked atoms and their ligands. A trial ends once the leading atom has turned back, or has come clear, with whatever it carries, by 2.5 Å more than the covalent radii's sum and at least 4 Å, or by 0.8 Å less once it's over the whole slab and pulled by under 0.2 eV/Å. One that does neither in 1.6 ps or 700 steps, or that nears the slab's next image, counts as not leaving. One that is clear counts as leaving if it has energy to spare. That is its kinetic energy along the normal, less the binding that remains and the numerical drift of the total energy, of which a hot molecule, or one with atoms that weren't kicked, is charged only its rise's share. The binding comes from the slab and the fragment calculated apart, each neutral and as it stands. Kicks are tried until one that takes it off and one that doesn't lie within 6%. That assumes that a stronger kick never does less, which can fail where the atom runs into others or can take them with it. Where that seemed likely, a weaker kick was tried too.", "limits": "This is one site and one direction, and counts only the first flight. What leaves is taken to be neutral, and the electrons stay in their lowest state that was found. Their total spin is free to change, which a real flight may be too quick for, and would then cost more. There are no vibrations, which would spread the threshold, and no spin–orbit coupling, which would lower it for a heavy open-shell atom. It isn't the ion energy at which sputtering begins, since an ion passes on only part of its energy, and that has to be turned outwards.", "check_against_measurements": "Three thresholds in r²SCAN were checked against electron-beam damage. A threshold's largest part is the energy to free an atom, which was checked by 24 elements' cohesive energies, without zero-point or spin–orbit terms. In r²SCAN those are a mean of 0.36 eV (6%) off, and the differences between elements 0.51 eV (25%), of which 94% have the right sign. The three thresholds meet the marks that were set beforehand, but those differences miss theirs, of 20%, so a comparison between elemental solids is rough. Al's own cohesive energy is 3.61 eV, 6.5% over the measured one (Kittel, 2005). Its bonds to other elements weren't checked.", "slab": "Al₆₀O₉, over 83 Å². The slab was cut from the bulk crystal, with 5 atomic layers. The lowest 2 are held at the bulk's places. The modified layer is the lowest, in r²SCAN+rVV10 in our DFT code, of those that learned potentials proposed after 10,439 trial structures. A plasma leaves a layer that is less ordered, and often thicker. Its lattice is r²SCAN+rVV10's, from our DFT code. Its free atoms were relaxed in r²SCAN in VASP, to a largest force of 0.03 eV/Å.", "threshold_in_r²SCAN": {"eV": 9.03, "between_eV": [9.023, 9.519], "found": "where the spare energy vanishes, by interpolation", "the_Al_leaves_just_above_it_as": "Al", "ratio_to_the_frozen_removal_energy": 1.12}, "the_kicked_atoms": {"about": "In r²SCAN, before the kick. Bonds are judged by distance, up to 1.25 times the covalent radii's sum, but none is counted between a compound's cations, and only one for an H on a non-metal. Bader's charges scatter by about 0.1 e between like atoms.", "kicked_mass_Da": 27.0, "depth_of_the_Al_under_the_highest_atom_Å": 0.68, "bonds_to_the_rest_Å": {"Al–Al": [2.83, 2.83, 2.83, 2.83, 2.92, 2.92, 2.92, 2.95, 2.95], "Al–O": [1.78, 1.78, 1.78]}, "Bader_charges_e": {"the_kicked_Al": 2.01, "mean_of_the_atoms_that_hold_it": {"Al": 0.95, "O": -1.71}}}, "frozen_removal_energy": {"about": "The energy to take the kicked atoms far away with every atom frozen, theirs and the slab's, as single points on the r²SCAN structure. The slab and the free atoms are each neutral, and each the lowest that a few starting spins led to. The other methods start from r²SCAN's electronic states, and only rVV10 has long-range dispersion. Nothing relaxes, so it's more than a desorption energy.", "eV": {"r²SCAN": 8.03, "r²SCAN+rVV10": 8.22, "PBEsol": 7.85, "RPBE": 6.62}, "the_methods": "agree that it costs energy", "spread_eV": 1.6, "spread_%_of_r²SCAN's": 19.9, "moments_in_r²SCAN_μB": {"free Al": 1, "the slab that is left": 0.05}}, "trials_in_r²SCAN": [{"kick_eV": 9.023, "outcome": "Al comes clear, but would fall back", "after_fs": 177, "steps_calculated": 80, "highest_rise_Å": 5.4, "kinetic_energy_along_the_normal_eV": 0.07, "binding_that_remains_eV": 0.25, "spare_eV": 0.0, "gained_by_changes_of_spin_state_eV": 0.05, "drift_of_the_total_energy_%_of_the_kick": -2.0}, {"kick_eV": 9.519, "outcome": "Al leaves", "after_fs": 114, "steps_calculated": 61, "highest_rise_Å": 5.28, "kinetic_energy_along_the_normal_eV": 0.75, "binding_that_remains_eV": 0.49, "spare_eV": 0.3, "gained_by_changes_of_spin_state_eV": 0.06, "drift_of_the_total_energy_%_of_the_kick": -0.4}, {"kick_eV": 11.54, "outcome": "Al leaves", "after_fs": 80, "steps_calculated": 60, "highest_rise_Å": 5.28, "kinetic_energy_along_the_normal_eV": 3.18, "binding_that_remains_eV": 0.57, "spare_eV": 2.65, "gained_by_changes_of_spin_state_eV": 0.09, "drift_of_the_total_energy_%_of_the_kick": -0.3}], "the_slowest_flight_that_left": {"about": "In r²SCAN, after the kick of 9.519 eV. The rise, the kinetic energy and the pull are along the normal, for the centre of mass of the kicked atoms with any ligands that hung on them, less any that have broken away. Their moment is that within the PAW spheres, which hold only part of it.", "columns": ["fs", "rise_Å", "kinetic_energy_eV", "the_cell's_potential_energy_eV", "pull_back_eV_per_Å", "moment_μB"], "rows": [[6.62, 0.54, 8.9, 0.57, 1.27, 0.0], [13.46, 1.08, 8.5, 0.78, 0.64, 0.0], [19.24, 1.53, 8.3, 1.01, 1.5, 0.2], [26.53, 2.06, 6.48, 2.76, 4.47, 0.18], [33.54, 2.51, 4.9, 3.85, 2.93, 0.0], [43.32, 3.04, 3.47, 4.36, 2.43, 0.0], [55.05, 3.57, 2.41, 6.05, 1.59, 0.0], [66.6, 4.01, 1.73, 6.53, 1.54, 0.0], [83.52, 4.53, 1.04, 6.94, 0.88, 0.0], [104.52, 5.07, 0.81, 6.83, 0.27, 0.1]], "hardest_pull_eV_per_Å": 4.57, "at_a_rise_of_Å": 1.97, "as_Al_comes_clear": {"angle_from_the_normal_deg": 0, "kinetic_energy_of_its_sideways_motion_eV": 0.0, "kinetic_energy_of_the_slab_eV": 1.34, "largest_move_of_an_atom_of_the_slab_Å": 0.91}}, "least_energy_of_a_particle_that_could_give_the_kick": {"about": "By the kinematics of one elastic head-on collision, from the r²SCAN threshold. They hold only for one direct hit from behind the atom, as by an electron that has crossed a thin foil, and aren't thresholds for a plasma's ions.", "an_ion_eV": {"He": 20.1, "Ne": 9.22, "Ar": 9.38, "Kr": 12.3, "Xe": 16.0}, "an_electron_keV": 101.0}, "tests_of_the_method": {"The frozen removal energy in r²SCAN on a shifted 4×4 mesh": {"eV": 8.03, "difference_eV": -0.01, "difference_%": -0.1}, "The frozen removal energy in r²SCAN with harder or semicore PAW files at 600 eV": {"eV": 8.0, "difference_eV": -0.03, "difference_%": -0.4}}, "structure": {"about": "In Å, with atoms counted from 0.", "cell": [[9.77, 0.0, 0.0], [-4.885, 8.461, 0.0], [0.0, 0.0, 24.1]], "symbols": ["Al", "Al", "Al", "Al", "Al", "Al", "Al", "Al", "Al", "Al", "Al", "Al", "Al", "Al", "Al", "Al", "Al", "Al", "Al", "Al", "Al", "Al", "Al", "Al", "Al", "Al", "Al", "Al", "Al", "Al", "Al", "Al", "Al", "Al", "Al", "Al", "Al", "Al", "Al", "Al", "Al", "Al", "Al", "Al", "Al", "Al", "Al", "Al", "Al", "Al", "Al", "Al", "Al", "Al", "Al", "Al", "Al", "Al", "Al", "Al", "O", "O", "O", "O", "O", "O", "O", "O", "O"], "positions": [[-1.628, 2.82, 2.0], [-1.628, 5.64, 2.0], [-4.071, 7.051, 2.0], [0.814, 1.41, 2.0], [0.814, 4.23, 2.0], [3.256, 0.0, 2.0], [3.256, 2.82, 2.0], [3.256, 5.64, 2.0], [0.814, 7.051, 2.0], [5.699, 1.41, 2.0], [5.699, 4.23, 2.0], [8.141, 0.0, 2.0], [-0.814, 1.41, 4.303], [-0.814, 4.23, 4.303], [-3.256, 5.64, 4.303], [1.628, 0.0, 4.303], [1.628, 2.82, 4.303], [-0.814, 7.051, 4.303], [4.071, 1.41, 4.303], [4.071, 4.23, 4.303], [1.628, 5.64, 4.303], [6.513, 0.0, 4.303], [6.513, 2.82, 4.303], [4.071, 7.051, 4.303], [-0.012, -0.012, 6.67], [-0.007, 2.811, 6.683], [-2.453, 4.208, 6.667], [-2.458, 7.023, 6.653], [2.433, 1.402, 6.646], [-0.005, 5.624, 6.67], [4.883, -0.012, 6.646], [4.878, 2.808, 6.658], [2.435, 4.226, 6.686], [2.437, 7.04, 6.683], [7.327, 1.402, 6.686], [4.871, 5.621, 6.667], [-4.083, 7.027, 9.019], [0.824, 1.401, 9.019], [-1.616, 2.808, 9.042], [-1.642, 5.618, 9.019], [3.248, -0.015, 8.96], [0.801, 4.231, 9.032], [0.801, 7.055, 9.019], [5.718, 1.406, 8.982], [3.243, 2.835, 8.982], [3.24, 5.646, 9.042], [8.148, -0.011, 9.032], [5.69, 4.216, 9.024], [-3.279, 5.601, 11.469], [1.701, 0.055, 11.35], [-0.798, 1.401, 11.468], [-0.815, 4.211, 11.465], [-0.803, 7.141, 11.35], [1.705, 2.749, 11.369], [1.612, 5.649, 11.468], [6.413, 0.031, 11.369], [4.067, 1.404, 11.211], [4.076, 4.122, 11.376], [4.055, 7.041, 11.465], [6.416, 2.77, 11.376], [2.407, 7.097, 12.149], [2.438, 4.214, 12.138], [-2.454, 1.398, 12.138], [-0.044, 5.678, 12.13], [0.058, 2.812, 12.149], [0.054, -0.02, 12.13], [2.439, -1.415, 12.1], [-2.466, 4.165, 12.144], [4.84, 5.588, 12.144]], "held_atoms": [0, 1, 2, 3, 4, 5, 6, 7, 8, 9, 10, 11, 12, 13, 14, 15, 16, 17, 18, 19, 20, 21, 22, 23], "kicked_atoms": [48], "direction_of_the_kick": [0, 0, 1], "moves_of_over_0.2_Å_by_the_end_of_the_trial_at_9.519_eV": {"Al 38": [-0.05, 0.14, 0.16], "Al 45": [0.15, 0.03, 0.16], "Al 48": [0.02, 0.03, 5.28], "Al 49": [-0.03, 0.01, 0.32], "Al 51": [-0.07, 0.0, 0.6], "Al 52": [0.03, -0.02, 0.32], "Al 57": [0.06, -0.03, 0.47], "Al 58": [0.03, -0.07, 0.6], "Al 59": [-0.06, 0.04, 0.47], "O 66": [0.32, 0.55, 0.65], "O 67": [0.07, -0.28, 0.68], "O 68": [-0.28, -0.08, 0.68]}}, "run_times": ["r²SCAN relaxation in VASP (69 atoms): 831 s on 32 vCPUs (Intel Xeon).", "single point in VASP (r²SCAN), 9 runs (68 to 69 atoms): 138 to 640 s each on 32 vCPUs (AMD EPYC, Intel Xeon).", "single points of a free atom or molecule in VASP, in several spin states (r²SCAN), 2 runs (1 atoms): 30 to 41 s each on 16 vCPUs (AMD EPYC).", "a leg of a r²SCAN trajectory in VASP, 6 runs (69 atoms): 747 to 9,112 s each on 32 vCPUs (AMD EPYC, Intel Xeon).", "single points in VASP (r²SCAN, r²SCAN+rVV10, PBEsol, RPBE), 2 runs (68 to 69 atoms): 137 to 164 s each on 32 vCPUs (AMD EPYC, Intel Xeon).", "single points of a free atom or molecule in VASP, in several spin states (r²SCAN, r²SCAN+rVV10, PBEsol, RPBE) (1 atoms): 40 s on 16 vCPUs (AMD EPYC).", "r²SCAN single point in VASP, with Bader's charges by critic2 (69 atoms): 106 s on 32 vCPUs (AMD EPYC)."]}